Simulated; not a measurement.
{"series": "Ions by the loss of PMe3 from MCl2(PMe3), in the gas", "what_changes": "the central atom, M", "about": "These values are gathered from the members' own records, and the series may have further members that aren't given here. A pair of members is compared in the methods that have both. The methods disagree on it if two put it in opposite orders, each by more than any stated margin, and it's otherwise too close to tell if one is within that margin. Signs are counted likewise. A percentage is null where the mean size is within the margin. Agreement between methods doesn't show that they're right.", "quantities": [{"quantity": "the threshold at 0 K of dissociative ionisation, in eV", "methods_and_checks": ["A threshold is the least energy that an electron has to bring for the parts at rest, with no barrier or resonance calculated, and a negative one means that the step gives out energy. Single points in PySCF, in a triple-zeta basis with diffuse functions (quadruple zeta for CCSD(T)), on ωB97X-D3(BJ) structures, with a shared spin–orbit shift and, unless the value is vertical, zero-point energy. A member may never have been made. Each ion has the lowest form that any start reached. Other isomers weren't searched for, and may lie lower. The check that follows covers only the members that are marked as within it. On 16 measured thresholds of dissociative ionisation (of halomethanes, three hydrides and three carbonyls), ωB97M-V is off by a mean of 0.25 eV (2.1%), which passes the limit of 3% that was set beforehand, as do its trends."], "members": [{"member": "e⁻ + MoCl2(PMe3) → MoCl2⁺ + PMe3 + 2 e⁻", "ωB97M-V": 10.47, "PBE0-D3(BJ)": 10.54, "r²SCAN-D4": 10.32, "B2GP-PLYP-D3(BJ)": 10.49, "CCSD(T)": 10.43}, {"member": "e⁻ + CoCl2(PMe3) → CoCl2⁺ + PMe3 + 2 e⁻", "ωB97M-V": 12.12, "PBE0-D3(BJ)": 11.83, "r²SCAN-D4": 11.44, "B2GP-PLYP-D3(BJ)": 11.99}, {"member": "e⁻ + PdCl2(PMe3) → PdCl2⁺ + PMe3 + 2 e⁻", "ωB97M-V": 13.66, "PBE0-D3(BJ)": 13.42, "r²SCAN-D4": 13.14, "B2GP-PLYP-D3(BJ)": 14.13}, {"member": "e⁻ + PtCl2(PMe3) → PtCl2⁺ + PMe3 + 2 e⁻", "ωB97M-V": 13.6, "PBE0-D3(BJ)": 13.47, "r²SCAN-D4": 13.39, "B2GP-PLYP-D3(BJ)": 13.81}, {"member": "e⁻ + ZnCl2(PMe3) → ZnCl2⁺ + PMe3 + 2 e⁻", "ωB97M-V": 12.74, "PBE0-D3(BJ)": 12.57, "r²SCAN-D4": 12.38, "B2GP-PLYP-D3(BJ)": 12.8}, {"member": "e⁻ + SiCl2(PMe3) → SiCl2⁺ + PMe3 + 2 e⁻", "ωB97M-V": 10.65, "PBE0-D3(BJ)": 10.75, "r²SCAN-D4": 10.55, "B2GP-PLYP-D3(BJ)": 10.68, "CCSD(T)": 10.68}, {"member": "e⁻ + GeCl2(PMe3) → GeCl2⁺ + PMe3 + 2 e⁻", "ωB97M-V": 11.2, "PBE0-D3(BJ)": 11.28, "r²SCAN-D4": 11.21, "B2GP-PLYP-D3(BJ)": 11.3, "CCSD(T)": 11.26}, {"member": "e⁻ + SnCl2(PMe3) → SnCl2⁺ + PMe3 + 2 e⁻", "ωB97M-V": 11.01, "PBE0-D3(BJ)": 11.06, "r²SCAN-D4": 10.99, "B2GP-PLYP-D3(BJ)": 11.17, "CCSD(T)": 11.08}], "agreement": {"margin": 0.05, "all methods": {"on_each_member's_sign": {"agree": 8, "disagree": 0}, "on_each_pair's_order": {"agree": 27, "disagree": 1}}, "PBE0-D3(BJ) against ωB97M-V": {"on_each_member's_sign": {"agree": 8, "disagree": 0}, "on_each_pair's_order": {"agree": 27, "disagree": 0, "too_close_to_tell": 1}, "mean_difference": -0.0662, "mean_absolute_difference_as_percent_of_the_mean_size": 1.2, "mean_absolute_difference_in_changes_between_members_as_percent_of_their_mean_size": 12.1}, "r²SCAN-D4 against ωB97M-V": {"on_each_member's_sign": {"agree": 8, "disagree": 0}, "on_each_pair's_order": {"agree": 27, "disagree": 1}, "mean_difference": -0.254, "mean_absolute_difference_as_percent_of_the_mean_size": 2.1, "mean_absolute_difference_in_changes_between_members_as_percent_of_their_mean_size": 18.9}, "B2GP-PLYP-D3(BJ) against ωB97M-V": {"on_each_member's_sign": {"agree": 8, "disagree": 0}, "on_each_pair's_order": {"agree": 28, "disagree": 0}, "mean_difference": 0.115, "mean_absolute_difference_as_percent_of_the_mean_size": 1.2, "mean_absolute_difference_in_changes_between_members_as_percent_of_their_mean_size": 12.9}, "CCSD(T) against ωB97M-V": {"on_each_member's_sign": {"agree": 4, "disagree": 0}, "on_each_pair's_order": {"agree": 6, "disagree": 0}, "mean_difference": 0.03, "mean_absolute_difference_as_percent_of_the_mean_size": 0.5, "mean_absolute_difference_in_changes_between_members_as_percent_of_their_mean_size": 14.1}}}, {"quantity": "the threshold at 0 K of dissociative attachment, with the electron on what remains, in eV", "methods_and_checks": ["A threshold is the least energy that an electron has to bring for the parts at rest, with no barrier or resonance calculated, and a negative one means that the step gives out energy. Single points in PySCF, in a triple-zeta basis with diffuse functions (quadruple zeta for CCSD(T)), on ωB97X-D3(BJ) structures, with a shared spin–orbit shift and, unless the value is vertical, zero-point energy. A member may never have been made. Each ion has the lowest form that any start reached. Other isomers weren't searched for, and may lie lower. Thresholds of attachment aren't checked against measurements."], "members": [{"member": "e⁻ + MoCl2(PMe3) → MoCl2⁻ + PMe3", "ωB97M-V": -0.57, "PBE0-D3(BJ)": -0.48, "r²SCAN-D4": -0.54, "B2GP-PLYP-D3(BJ)": -0.43, "CCSD(T)": -0.64}, {"member": "e⁻ + CoCl2(PMe3) → CoCl2⁻ + PMe3", "note": "In the reference determinant of B2GP-PLYP-D3(BJ), CoCl2⁻ is a mixture of spins (⟨S²⟩ is 2.17, against 2.00 for a pure triplet), which makes B2GP-PLYP-D3(BJ) less sure.", "ωB97M-V": -1.24, "PBE0-D3(BJ)": -0.98, "r²SCAN-D4": -1.04, "B2GP-PLYP-D3(BJ)": -1.33}, {"member": "e⁻ + PdCl2(PMe3) → PdCl2⁻ + PMe3", "note": "ωB97M-V lies 0.34 eV outside the other functionals' range for this value, so the main value is unsure. In smaller compounds of transition metals where it did so, CCSD(T) usually lay towards the others.", "ωB97M-V": -1.18, "PBE0-D3(BJ)": -0.84, "r²SCAN-D4": -0.57, "B2GP-PLYP-D3(BJ)": -0.68}, {"member": "e⁻ + PtCl2(PMe3) → PtCl2⁻ + PMe3", "ωB97M-V": -0.59, "PBE0-D3(BJ)": -0.33, "r²SCAN-D4": -0.28, "B2GP-PLYP-D3(BJ)": -0.18}, {"member": "e⁻ + ZnCl2(PMe3) → ZnCl2⁻ + PMe3", "ωB97M-V": -0.09, "PBE0-D3(BJ)": -0.01, "r²SCAN-D4": -0.07, "B2GP-PLYP-D3(BJ)": 0.02}, {"member": "e⁻ + SiCl2(PMe3) → SiCl2⁻ + PMe3", "ωB97M-V": -0.05, "PBE0-D3(BJ)": -0.01, "r²SCAN-D4": -0.12, "B2GP-PLYP-D3(BJ)": 0.01, "CCSD(T)": -0.11}, {"member": "e⁻ + GeCl2(PMe3) → GeCl2⁻ + PMe3", "ωB97M-V": -0.35, "PBE0-D3(BJ)": -0.23, "r²SCAN-D4": -0.31, "B2GP-PLYP-D3(BJ)": -0.2, "CCSD(T)": -0.34}, {"member": "e⁻ + SnCl2(PMe3) → SnCl2⁻ + PMe3", "ωB97M-V": -0.52, "PBE0-D3(BJ)": -0.4, "r²SCAN-D4": -0.49, "B2GP-PLYP-D3(BJ)": -0.36, "CCSD(T)": -0.5}], "agreement": {"margin": 0.05, "all methods": {"on_each_member's_sign": {"agree": 6, "disagree": 0, "too_close_to_tell": 2}, "on_each_pair's_order": {"agree": 22, "disagree": 1, "too_close_to_tell": 5}}, "PBE0-D3(BJ) against ωB97M-V": {"on_each_member's_sign": {"agree": 6, "disagree": 0, "too_close_to_tell": 2}, "on_each_pair's_order": {"agree": 24, "disagree": 1, "too_close_to_tell": 3}, "mean_difference": 0.164, "mean_absolute_difference_as_percent_of_the_mean_size": 28.5, "mean_absolute_difference_in_changes_between_members_as_percent_of_their_mean_size": 24.1}, "r²SCAN-D4 against ωB97M-V": {"on_each_member's_sign": {"agree": 7, "disagree": 0, "too_close_to_tell": 1}, "on_each_pair's_order": {"agree": 22, "disagree": 1, "too_close_to_tell": 5}, "mean_difference": 0.146, "mean_absolute_difference_as_percent_of_the_mean_size": 28.5, "mean_absolute_difference_in_changes_between_members_as_percent_of_their_mean_size": 46.3}, "B2GP-PLYP-D3(BJ) against ωB97M-V": {"on_each_member's_sign": {"agree": 6, "disagree": 0, "too_close_to_tell": 2}, "on_each_pair's_order": {"agree": 23, "disagree": 1, "too_close_to_tell": 4}, "mean_difference": 0.18, "mean_absolute_difference_as_percent_of_the_mean_size": 35.3, "mean_absolute_difference_in_changes_between_members_as_percent_of_their_mean_size": 41.5}, "CCSD(T) against ωB97M-V": {"on_each_member's_sign": {"agree": 3, "disagree": 0, "too_close_to_tell": 1}, "on_each_pair's_order": {"agree": 5, "disagree": 0, "too_close_to_tell": 1}, "mean_difference": -0.025, "mean_absolute_difference_as_percent_of_the_mean_size": 10.7, "mean_absolute_difference_in_changes_between_members_as_percent_of_their_mean_size": 19.7}}}]}